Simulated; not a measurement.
{"formula": "TlFeMo2O8", "space_group": "Pnma", "property": "band gap and magnetic moments under pressure", "method": {"name": "r²SCAN+U (U = 2.5 eV on Fe and 2.7 eV on Mo), from cells of slightly less and more volume with the shape and atoms relaxed, at 0 K", "program": "dft", "known_error": "In our tests of r²SCAN on nine mostly stiff crystals without moments, the gap's dE/d ln V was on average 1.0 eV from the measured one and its dE/dP 7 meV per GPa, though a soft crystal's error per GPa can be many times that, and those tests say nothing of a magnet's slopes."}, "notes": ["The slopes leave out spin–orbit coupling, which can change them.", "The remaining notes are on the crystal's structure and ground state.", "In our tests on oxides, the gap in r²SCAN with a U missed measured ones by 0.5 eV on average, and was about as often too wide as too narrow.", "r²SCAN+U can choose the wrong magnetic order, or give one to a crystal that really has none."], "values": {"gap_slope_with_pressure_meV_per_GPa": null, "gap_slope_with_log_volume_eV": null, "least_direct_gap_slope_with_log_volume_eV": null, "log_moment_slope_with_log_volume": null, "hydrostatic_bulk_modulus_GPa": null}, "structure": {"cell": {"a": 14.893, "b": 5.7, "c": 8.906}, "sites": [["Tl", "4c", 0.1189, 0.25, 0.0706], ["Fe", "4c", 0.3788, 0.25, 0.1827], ["Mo", "4c", 0.2203, 0.25, 0.4937], ["Mo", "4c", 0.471, 0.25, 0.7949], ["O", "4c", 0.1319, 0.25, 0.3691], ["O", "4c", 0.3198, 0.25, 0.3827], ["O", "4c", 0.3755, 0.25, 0.6838], ["O", "4c", 0.442, 0.25, 0.9868], ["O", "8d", 0.0363, 0.5011, 0.7551], ["O", "8d", 0.2094, 0.5103, 0.6045]], "relaxed_in": "r²SCAN+U (U = 2.5 eV on Fe and 2.7 eV on Mo)", "starting_structure": "a calculated one from the Materials Project"}, "ground_state": {"method": "r²SCAN+U", "program": "dft", "energy_above_hull_meV_per_atom": 0, "band_gap_eV": 2.87, "band_gap_with_spin_orbit_eV": 2.85, "magnetic_order": "antiferromagnetic"}, "notes_on_the_results": {"notes": ["Under pressure the structure rearranges, with atoms moving by up to 0.14 Å, so the numbers that follow may be far off, and don't count as results. With 2% less and more volume (steps of 0.02 in ln V), and the shape and atoms relaxed, in the same magnetic order, the pressure changes by +0.48 and −0.49 GPa, which is a bulk modulus of 24.3 GPa. Each 1% of volume changes a by 0.40%, b by 0.06% and c by 0.53%. The r²SCAN+U gap changes by −34 meV when squeezed and by +26 meV when stretched, so dE/d ln V is 1.51 eV and dE/dP is −62.1 meV per GPa. The least direct gap changes by −35 meV when squeezed and by +30 meV when stretched, so its dE/d ln V is 1.62 eV and its dE/dP is −67.0 meV per GPa. The integral of the spin density's size, which is 0.41 μB per atom, changes by −0.01% when squeezed and by +0.02% when stretched, so d ln m/d ln V is 0.01."]}, "run_times": {"this_property": ["r²SCAN+U relaxation in a fixed cell, 8 runs (48 atoms, 60 k-points, spin-polarised): from 2.0 min to 6.8 min (both of those: 5 steps) on 16 vCPUs, summing to 30 min.", "r²SCAN+U single point with band energies, 3 runs (48 atoms, 60 k-points, bands at 39 k-points, spin-polarised): 84 s to 1.7 min each on 16 vCPUs (AMD EPYC), summing to 4.5 min.", "Together these used 9.3 vCPU-hours."]}}